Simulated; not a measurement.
{"formula": "C14H16FeN2O6", "space_group": "P2_1/c", "property": "magnetic ordering temperature, exchange couplings and magnons", "method": {"name": "r²SCAN+rVV10 fit to collinear orders' energies, with a classical Monte Carlo", "program": "The DFT code and UppASD 6.0.2", "known_error": "On insulators in our tests, it came within a quarter of the measured ordering temperature for 8 of 17, and was mostly too high."}, "notes": ["These values belong to the calculated collinear order, which may well not be the real one, and another order would have others.", "The couplings are from the energies of collinear orders, with the relaxed crystal held. 13 runs were made, in cells of up to 156 atoms. The k-meshes have 8 to 18 points.", "The model leaves out anisotropy, which can hold a collinear order against a small gain.", "The Curie–Weiss temperature is much rougher than an ordering temperature, and can have the wrong sign where couplings compete.", "A coupling's neighbours are the number of such pairs that an atom of its first site has, on average.", "With the same couplings, quantum spins S would have mean-field and Curie–Weiss temperatures (S + 1)/S times as large as these classical ones.", "For Cr, Mn, Fe and Ni, r²SCAN's couplings are about 1.2 to 2.2 times too strong (judging by Alaei et al., arXiv:2504.15764). Classical spins order too low, which partly hides that in the temperature.", "The remaining notes are on the crystal's structure and ground state.", "Without a U, the gap in r²SCAN+rVV10 of a compound with moments on an open d shell can be several times too narrow.", "r²SCAN+rVV10 can choose the wrong magnetic order, or give one to a crystal that really has none."], "caution": "Some of these results are doubtful; see the notes after them.", "structure": {"cell": {"a": 9.113, "b": 8.41, "c": 11.056, "beta": 124.83}, "sites": [["N", "4e", 0.2579, 0.0696, 0.0554], ["H", "4e", 0.0183, 0.1542, 0.2004], ["H", "4e", 0.0899, 0.5151, 0.7872], ["H", "4e", 0.1504, 0.1779, 0.8548], ["H", "4e", 0.1754, 0.0441, 0.64], ["H", "4e", 0.2792, 0.7044, 0.3438], ["H", "4e", 0.3014, 0.0426, 0.5648], ["H", "4e", 0.3898, 0.5335, 0.7611], ["H", "4e", 0.4413, 0.2283, 0.4113], ["Fe", "2a", 0, 0, 0], ["C", "4e", 0.1456, 0.6676, 0.0241], ["C", "4e", 0.2615, 0.5298, 0.1231], ["C", "4e", 0.2735, 0.153, 0.9602], ["C", "4e", 0.4085, 0.6668, 0.3714], ["C", "4e", 0.408, 0.0346, 0.1873], ["C", "4e", 0.4223, 0.5797, 0.2707], ["C", "4e", 0.437, 0.2045, -0.0071], ["O", "4e", 0.0895, 0.0583, 0.2172], ["O", "4e", 0.0962, 0.6672, 0.8914], ["O", "4e", 0.1028, 0.7277, 0.5797]], "relaxed_in": "r²SCAN+rVV10", "starting_structure": "a measured one from the Crystallography Open Database"}, "values": {"curie_temperature_K": null, "mean_field_temperature_K": null, "curie_weiss_temperature_K": -1.6, "model_keeps_the_order": false, "magnon_bandwidth_meV": null, "mean_spins_with_what_they_induce_μB": {"Fe": 4.0}, "chief_couplings": [{"pair": "Fe–Fe", "distance_Å": 6.95, "neighbours": 4, "J_meV": 0.02}, {"pair": "Fe–Fe", "distance_Å": 8.59, "neighbours": 4, "J_meV": 0.0}, {"pair": "Fe–Fe", "distance_Å": 9.11, "neighbours": 2, "J_meV": -0.25}]}, "ground_state": {"method": "r²SCAN+rVV10", "program": "dft", "energy_above_hull_meV_per_atom": 154, "magnetic_order": "ferromagnetic", "kind_of_order_is_decided_in_this_method": false}, "notes_on_the_results": {"notes": ["They are fitted to E = −Σ J e·e over pairs of unit vectors, so a positive J favours parallel spins. There are 4 couplings, out to 9.1 Å, which take in those of longer bonds. Of the couplings, 1 is too small to tell from none, and taken as none. The fit misses the energies by 0.01 meV per spin, where those energies span 0.57 meV per spin. One of the orders lies 0.48 meV per spin below the calculated order.", "All of one atom's couplings add up to: Fe −0.41 meV.", "Cooled in UppASD, the model ends in another collinear order, 0.48 meV per spin below this order. In that state the Fe–Fe pairs at 8.59 Å that are parallel in this order have a mean cosine of −1.00, and the Fe–Fe pairs at 9.11 Å that are parallel in this order have a mean cosine of −1.00.", "In a classical Monte Carlo (UppASD) the cooled state orders at 0.80 K, against 2.1 K in mean field. Since that state isn't the collinear order that was calculated, neither of its temperatures is given as a value. The order's stiffness depends on distant couplings, which stand in for all longer ones, so the Monte Carlo's figure is rough.", "The remaining notes are on the crystal's structure and ground state.", "The magnetic order is undecided, since the lowest states are too close to rank with confidence.", "The gap depends on the order: in r²SCAN+rVV10 and on the same k-points, another state, with opposed spins and no net moment, has a gap that is 0.09 eV wider."]}, "run_times": {"this_property": ["r²SCAN+rVV10 single point, 13 runs (spin-polarised): from 20 s (78 atoms, 18 k-points) to 34 s (156 atoms, 9 k-points) on 16 vCPUs (AMD EPYC), summing to 5.7 min.", "UppASD, classical Heisenberg Monte Carlo temperature scan with the model's ground state (2 spins and 10 couplings per cell, supercells of some thousands of spins): 35 s on 16 vCPUs (AMD EPYC).", "Together these used 1.7 vCPU-hours."]}}